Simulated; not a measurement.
{"formula": "La3InS6", "space_group": "P2_12_12", "property": "Raman spectrum", "method": {"name": "harmonic modes at Γ, from force constants, Born charges and Raman tensors by perturbation theory in r²SCAN, with Placzek's formula for a powder's areas at 532 nm and 300 K, off resonance", "program": "The DFT code, with our own scripts for the modes, their symmetries and their areas", "known_error": "In our tests on 40 insulators, half of 110 measured Raman lines were met within 1.4%, and nine in ten within 7%; the line of largest area was the one that is measured strongest in 8 of 10 crystals (whose spectra we took from memory), and no efficiency was set against a measured one."}, "notes": ["Strongest means of largest area. Widths aren't calculated, and a narrow line may stand taller.", "Only a few kinds of bond are examined in naming a mode's motion, so it may also stretch others.", "Polar modes are given at their transverse frequencies, with only the Raman area that is scattered within about 15 cm⁻¹ of those. Their longitudinal and oblique waves scatter at other frequencies, and are left out of the lines, the total and the shares.", "Stability away from Γ wasn't calculated.", "The remaining notes are on the crystal's structure and ground state.", "The gap in r²SCAN is typically 20 to 30% too narrow, by our tests."], "caution": "Some of these results are doubtful; see the notes after them.", "structure": {"cell": {"a": 14.012, "b": 17.003, "c": 4.09}, "sites": [["La", "4c", 0.0355, 0.2203, 0.2474], ["La", "4c", 0.1914, 0.6421, 0.2463], ["La", "4c", 0.2486, 0.3899, 0.2427], ["In", "2a", 0, 0, 0.9244], ["In", "2b", 0, 0.5, 0.7462], ["S", "4c", 0.0193, 0.3984, 0.2461], ["S", "4c", 0.103, 0.912, 0.2628], ["S", "4c", 0.1058, 0.1068, 0.7489], ["S", "4c", 0.114, 0.7432, 0.7476], ["S", "4c", 0.1767, 0.2823, 0.7447], ["S", "4c", 0.1861, 0.5168, 0.7459]], "relaxed_in": "r²SCAN", "starting_structure": "a measured one from the Crystallography Open Database"}, "values": {"lines_allowed_by_symmetry": 117, "strongest_line_cm-1": 349, "strongest_line_percent_of_area": 22, "strongest_line_efficiency_1e-9_per_cm_per_sr": 540, "total_efficiency_1e-9_per_cm_per_sr": 2500, "lines": [{"frequency_cm-1": 29, "symmetry": "A", "area_percent_of_strongest": null, "kinetic_energy_and_motion": "In 57%, La 30%"}, {"frequency_cm-1": 42, "symmetry": "B1", "area_percent_of_strongest": null, "kinetic_energy_and_motion": "In 79%"}, {"frequency_cm-1": 44, "symmetry": "B2", "area_percent_of_strongest": null, "kinetic_energy_and_motion": "La 67%, S 19%"}, {"frequency_cm-1": 49, "symmetry": "B3", "area_percent_of_strongest": null, "kinetic_energy_and_motion": "La 59%, S 23%, In 18%"}, {"frequency_cm-1": 51, "symmetry": "A", "area_percent_of_strongest": "<1", "kinetic_energy_and_motion": "La 42%, In 38%, S 20%"}, {"frequency_cm-1": 52, "symmetry": "A", "area_percent_of_strongest": 2, "kinetic_energy_and_motion": "La 56%, In 24%, S 20%"}, {"frequency_cm-1": 52, "symmetry": "B2", "area_percent_of_strongest": "<1", "kinetic_energy_and_motion": "La 54%, In 26%, S 20%"}, {"frequency_cm-1": 57, "symmetry": "B3", "area_percent_of_strongest": "<1", "kinetic_energy_and_motion": "La 77%, S 18%"}, {"frequency_cm-1": 60, "symmetry": "A", "area_percent_of_strongest": 5, "kinetic_energy_and_motion": "La 87%"}, {"frequency_cm-1": 65, "symmetry": "A", "area_percent_of_strongest": 10, "kinetic_energy_and_motion": "La 66%, S 21%"}, {"frequency_cm-1": 65, "symmetry": "B3", "area_percent_of_strongest": "<1", "kinetic_energy_and_motion": "La 52%, In 32%, S 16%"}, {"frequency_cm-1": 65, "symmetry": "B1", "area_percent_of_strongest": 1, "kinetic_energy_and_motion": "In 66%, La 21%"}, {"frequency_cm-1": 66, "symmetry": "B2", "area_percent_of_strongest": "<1", "kinetic_energy_and_motion": "La 52%, In 32%, S 16%"}, {"frequency_cm-1": 68, "symmetry": "B1", "area_percent_of_strongest": "<1", "kinetic_energy_and_motion": "La 85%"}, {"frequency_cm-1": 69, "symmetry": "B3", "area_percent_of_strongest": 13, "kinetic_energy_and_motion": "La 85%"}, {"frequency_cm-1": 71, "symmetry": "B2", "area_percent_of_strongest": 3, "kinetic_energy_and_motion": "La 86%"}, {"frequency_cm-1": 73, "symmetry": "A", "area_percent_of_strongest": 2, "kinetic_energy_and_motion": "La 68%, In 23%"}, {"frequency_cm-1": 74, "symmetry": "A", "area_percent_of_strongest": 1, "kinetic_energy_and_motion": "La 85%"}, {"frequency_cm-1": 76, "symmetry": "A", "area_percent_of_strongest": "<1", "kinetic_energy_and_motion": "La 74%, In 16%"}, {"frequency_cm-1": 78, "symmetry": "B3", "area_percent_of_strongest": "<1", "kinetic_energy_and_motion": "La 67%, In 22%"}, {"frequency_cm-1": 80, "symmetry": "B1", "area_percent_of_strongest": 1, "kinetic_energy_and_motion": "La 83%"}, {"frequency_cm-1": 80, "symmetry": "B3", "area_percent_of_strongest": "<1", "kinetic_energy_and_motion": "La 74%, In 17%"}, {"frequency_cm-1": 81, "symmetry": "B2", "area_percent_of_strongest": "<1", "kinetic_energy_and_motion": "La 64%, In 25%"}, {"frequency_cm-1": 81, "symmetry": "B1", "area_percent_of_strongest": "<1", "kinetic_energy_and_motion": "La 89%"}, {"frequency_cm-1": 83, "symmetry": "B2", "area_percent_of_strongest": 4, "kinetic_energy_and_motion": "La 89%"}, {"frequency_cm-1": 88, "symmetry": "B1", "area_percent_of_strongest": "<1", "kinetic_energy_and_motion": "La 84%"}, {"frequency_cm-1": 92, "symmetry": "B2", "area_percent_of_strongest": "<1", "kinetic_energy_and_motion": "La 46%, In 45%"}, {"frequency_cm-1": 93, "symmetry": "B3", "area_percent_of_strongest": "<1", "kinetic_energy_and_motion": "In 45%, La 38%, S 18%"}, {"frequency_cm-1": 98, "symmetry": "B2", "area_percent_of_strongest": "<1", "kinetic_energy_and_motion": "La 56%, In 26%, S 18%"}, {"frequency_cm-1": 102, "symmetry": "B1", "area_percent_of_strongest": 3, "kinetic_energy_and_motion": "La 87%"}, {"frequency_cm-1": 104, "symmetry": "B3", "area_percent_of_strongest": "<1", "kinetic_energy_and_motion": "La 61%, In 30%"}, {"frequency_cm-1": 107, "symmetry": "B1", "area_percent_of_strongest": "<1", "kinetic_energy_and_motion": "La 81%, S 19%"}, {"frequency_cm-1": 113, "symmetry": "B3", "area_percent_of_strongest": "<1", "kinetic_energy_and_motion": "In 51%, La 35%"}, {"frequency_cm-1": 119, "symmetry": "A", "area_percent_of_strongest": 3, "kinetic_energy_and_motion": "La 82%, S 17%"}, {"frequency_cm-1": 119, "symmetry": "B1", "area_percent_of_strongest": "<1", "kinetic_energy_and_motion": "La 92%"}, {"frequency_cm-1": 122, "symmetry": "B3", "area_percent_of_strongest": "<1", "kinetic_energy_and_motion": "La 50%, In 31%, S 19%"}, {"frequency_cm-1": 125, "symmetry": "B2", "area_percent_of_strongest": "<1", "kinetic_energy_and_motion": "La 51%, In 32%, S 17%"}, {"frequency_cm-1": 126, "symmetry": "B1", "area_percent_of_strongest": 11, "kinetic_energy_and_motion": "La 70%, S 30%"}, {"frequency_cm-1": 130, "symmetry": "B2", "area_percent_of_strongest": "<1", "kinetic_energy_and_motion": "La 48%, In 37%"}, {"frequency_cm-1": 137, "symmetry": "A", "area_percent_of_strongest": "<1", "kinetic_energy_and_motion": "La 90%"}, {"frequency_cm-1": 142, "symmetry": "B2", "area_percent_of_strongest": "<1", "kinetic_energy_and_motion": "La 54%, S 28%, In 17%"}, {"frequency_cm-1": 142, "symmetry": "A", "area_percent_of_strongest": 2, "kinetic_energy_and_motion": "La 62%, S 37%"}, {"frequency_cm-1": 145, "symmetry": "B3", "area_percent_of_strongest": "<1", "kinetic_energy_and_motion": "La 44%, S 40%, In 16%"}, {"frequency_cm-1": 149, "symmetry": "B2", "area_percent_of_strongest": "<1", "kinetic_energy_and_motion": "S 43%, In 32%, La 25%"}, {"frequency_cm-1": 149, "symmetry": "A", "area_percent_of_strongest": 1, "kinetic_energy_and_motion": "S 86%"}, {"frequency_cm-1": 150, "symmetry": "B1", "area_percent_of_strongest": 3, "kinetic_energy_and_motion": "S 82%, La 18%"}, {"frequency_cm-1": 156, "symmetry": "B2", "area_percent_of_strongest": 2, "kinetic_energy_and_motion": "S 78%, La 20%"}, {"frequency_cm-1": 157, "symmetry": "B3", "area_percent_of_strongest": "<1", "kinetic_energy_and_motion": "S 58%, La 30%"}, {"frequency_cm-1": 157, "symmetry": "A", "area_percent_of_strongest": 10, "kinetic_energy_and_motion": "S 55%, La 45%"}, {"frequency_cm-1": 159, "symmetry": "B1", "area_percent_of_strongest": 3, "kinetic_energy_and_motion": "S 92%"}, {"frequency_cm-1": 160, "symmetry": "B3", "area_percent_of_strongest": 1, "kinetic_energy_and_motion": "S 60%, La 36%"}, {"frequency_cm-1": 167, "symmetry": "B2", "area_percent_of_strongest": "<1", "kinetic_energy_and_motion": "S 75%, La 21%"}, {"frequency_cm-1": 167, "symmetry": "B3", "area_percent_of_strongest": "<1", "kinetic_energy_and_motion": "S 74%, La 23%"}, {"frequency_cm-1": 169, "symmetry": "B2", "area_percent_of_strongest": "<1", "kinetic_energy_and_motion": "S 70%, La 23%"}, {"frequency_cm-1": 171, "symmetry": "B3", "area_percent_of_strongest": "<1", "kinetic_energy_and_motion": "S 57%, La 35%"}, {"frequency_cm-1": 172, "symmetry": "B1", "area_percent_of_strongest": "<1", "kinetic_energy_and_motion": "S 92%"}, {"frequency_cm-1": 177, "symmetry": "A", "area_percent_of_strongest": 2, "kinetic_energy_and_motion": "S 83%"}, {"frequency_cm-1": 179, "symmetry": "B2", "area_percent_of_strongest": "<1", "kinetic_energy_and_motion": "S 84%"}, {"frequency_cm-1": 180, "symmetry": "A", "area_percent_of_strongest": 2, "kinetic_energy_and_motion": "S 93%"}, {"frequency_cm-1": 181, "symmetry": "B3", "area_percent_of_strongest": 4, "kinetic_energy_and_motion": "S 93%; stretches In–S"}, {"frequency_cm-1": 182, "symmetry": "B1", "area_percent_of_strongest": "<1", "kinetic_energy_and_motion": "S 77%, La 16%"}, {"frequency_cm-1": 183, "symmetry": "B2", "area_percent_of_strongest": "<1", "kinetic_energy_and_motion": "S 87%"}, {"frequency_cm-1": 184, "symmetry": "A", "area_percent_of_strongest": 4, "kinetic_energy_and_motion": "S 84%"}, {"frequency_cm-1": 186, "symmetry": "B1", "area_percent_of_strongest": "<1", "kinetic_energy_and_motion": "S 88%"}, {"frequency_cm-1": 188, "symmetry": "B3", "area_percent_of_strongest": "<1", "kinetic_energy_and_motion": "S 77%, In 15%"}, {"frequency_cm-1": 190, "symmetry": "A", "area_percent_of_strongest": 26, "kinetic_energy_and_motion": "S 89%"}, {"frequency_cm-1": 191, "symmetry": "B1", "area_percent_of_strongest": 8, "kinetic_energy_and_motion": "S 95%"}, {"frequency_cm-1": 191, "symmetry": "B3", "area_percent_of_strongest": 2, "kinetic_energy_and_motion": "S 83%"}, {"frequency_cm-1": 195, "symmetry": "B1", "area_percent_of_strongest": 1, "kinetic_energy_and_motion": "S 89%"}, {"frequency_cm-1": 195, "symmetry": "B3", "area_percent_of_strongest": 1, "kinetic_energy_and_motion": "S 96%"}, {"frequency_cm-1": 196, "symmetry": "B2", "area_percent_of_strongest": 11, "kinetic_energy_and_motion": "S 93%"}, {"frequency_cm-1": 197, "symmetry": "A", "area_percent_of_strongest": 16, "kinetic_energy_and_motion": "S 88%"}, {"frequency_cm-1": 198, "symmetry": "A", "area_percent_of_strongest": "<1", "kinetic_energy_and_motion": "S 93%"}, {"frequency_cm-1": 200, "symmetry": "B3", "area_percent_of_strongest": 6, "kinetic_energy_and_motion": "S 91%"}, {"frequency_cm-1": 201, "symmetry": "B1", "area_percent_of_strongest": "<1", "kinetic_energy_and_motion": "S 92%"}, {"frequency_cm-1": 202, "symmetry": "B2", "area_percent_of_strongest": 1, "kinetic_energy_and_motion": "S 88%"}, {"frequency_cm-1": 204, "symmetry": "B2", "area_percent_of_strongest": "<1", "kinetic_energy_and_motion": "S 84%"}, {"frequency_cm-1": 205, "symmetry": "B3", "area_percent_of_strongest": "<1", "kinetic_energy_and_motion": "S 88%"}, {"frequency_cm-1": 205, "symmetry": "B2", "area_percent_of_strongest": "<1", "kinetic_energy_and_motion": "S 87%"}, {"frequency_cm-1": 211, "symmetry": "A", "area_percent_of_strongest": 12, "kinetic_energy_and_motion": "S 89%"}, {"frequency_cm-1": 212, "symmetry": "B2", "area_percent_of_strongest": "<1", "kinetic_energy_and_motion": "S 94%"}, {"frequency_cm-1": 214, "symmetry": "A", "area_percent_of_strongest": 4, "kinetic_energy_and_motion": "S 93%"}, {"frequency_cm-1": 217, "symmetry": "A", "area_percent_of_strongest": "<1", "kinetic_energy_and_motion": "S 95%; stretches In–S"}, {"frequency_cm-1": 218, "symmetry": "B1", "area_percent_of_strongest": 9, "kinetic_energy_and_motion": "S 94%"}, {"frequency_cm-1": 220, "symmetry": "B3", "area_percent_of_strongest": 1, "kinetic_energy_and_motion": "S 87%"}, {"frequency_cm-1": 221, "symmetry": "B1", "area_percent_of_strongest": "<1", "kinetic_energy_and_motion": "S 94%; stretches In–S"}, {"frequency_cm-1": 225, "symmetry": "B3", "area_percent_of_strongest": "<1", "kinetic_energy_and_motion": "S 92%"}, {"frequency_cm-1": 228, "symmetry": "B2", "area_percent_of_strongest": "<1", "kinetic_energy_and_motion": "S 93%"}, {"frequency_cm-1": 229, "symmetry": "B2", "area_percent_of_strongest": "<1", "kinetic_energy_and_motion": "S 96%"}, {"frequency_cm-1": 230, "symmetry": "B3", "area_percent_of_strongest": 1, "kinetic_energy_and_motion": "S 96%"}, {"frequency_cm-1": 231, "symmetry": "B1", "area_percent_of_strongest": "<1", "kinetic_energy_and_motion": "S 95%"}, {"frequency_cm-1": 231, "symmetry": "A", "area_percent_of_strongest": 1, "kinetic_energy_and_motion": "S 94%"}, {"frequency_cm-1": 235, "symmetry": "B1", "area_percent_of_strongest": "<1", "kinetic_energy_and_motion": "S 94%"}, {"frequency_cm-1": 236, "symmetry": "A", "area_percent_of_strongest": 9, "kinetic_energy_and_motion": "S 93%"}, {"frequency_cm-1": 247, "symmetry": "B2", "area_percent_of_strongest": "<1", "kinetic_energy_and_motion": "S 92%; stretches In–S"}, {"frequency_cm-1": 249, "symmetry": "B3", "area_percent_of_strongest": "<1", "kinetic_energy_and_motion": "S 93%"}, {"frequency_cm-1": 255, "symmetry": "A", "area_percent_of_strongest": 16, "kinetic_energy_and_motion": "S 96%"}, {"frequency_cm-1": 259, "symmetry": "B1", "area_percent_of_strongest": 3, "kinetic_energy_and_motion": "S 87%"}, {"frequency_cm-1": 260, "symmetry": "B2", "area_percent_of_strongest": "<1", "kinetic_energy_and_motion": "S 91%"}, {"frequency_cm-1": 263, "symmetry": "B3", "area_percent_of_strongest": "<1", "kinetic_energy_and_motion": "S 86%"}, {"frequency_cm-1": 268, "symmetry": "B3", "area_percent_of_strongest": 2, "kinetic_energy_and_motion": "S 84%; stretches In–S"}, {"frequency_cm-1": 269, "symmetry": "B1", "area_percent_of_strongest": 5, "kinetic_energy_and_motion": "S 94%"}, {"frequency_cm-1": 269, "symmetry": "B2", "area_percent_of_strongest": 2, "kinetic_energy_and_motion": "S 88%"}, {"frequency_cm-1": 274, "symmetry": "A", "area_percent_of_strongest": 4, "kinetic_energy_and_motion": "S 97%"}, {"frequency_cm-1": 275, "symmetry": "B3", "area_percent_of_strongest": "<1", "kinetic_energy_and_motion": "S 97%"}, {"frequency_cm-1": 283, "symmetry": "B1", "area_percent_of_strongest": 1, "kinetic_energy_and_motion": "S 97%; stretches In–S"}, {"frequency_cm-1": 284, "symmetry": "B2", "area_percent_of_strongest": "<1", "kinetic_energy_and_motion": "S 87%"}, {"frequency_cm-1": 291, "symmetry": "A", "area_percent_of_strongest": 71, "kinetic_energy_and_motion": "S 98%; stretches In–S"}, {"frequency_cm-1": 306, "symmetry": "B1", "area_percent_of_strongest": "<1", "kinetic_energy_and_motion": "S 87%"}, {"frequency_cm-1": 312, "symmetry": "B1", "area_percent_of_strongest": 3, "kinetic_energy_and_motion": "S 91%; stretches In–S"}, {"frequency_cm-1": 313, "symmetry": "A", "area_percent_of_strongest": 5, "kinetic_energy_and_motion": "S 96%; stretches In–S"}, {"frequency_cm-1": 321, "symmetry": "B3", "area_percent_of_strongest": 3, "kinetic_energy_and_motion": "S 87%; stretches In–S"}, {"frequency_cm-1": 322, "symmetry": "B2", "area_percent_of_strongest": 2, "kinetic_energy_and_motion": "S 85%; stretches In–S"}, {"frequency_cm-1": 349, "symmetry": "A", "area_percent_of_strongest": 100, "kinetic_energy_and_motion": "S 98%; stretches In–S"}, {"frequency_cm-1": 350, "symmetry": "B1", "area_percent_of_strongest": 11, "kinetic_energy_and_motion": "S 98%; stretches In–S"}, {"frequency_cm-1": 363, "symmetry": "B2", "area_percent_of_strongest": 1, "kinetic_energy_and_motion": "S 85%, In 15%; stretches In–S"}, {"frequency_cm-1": 368, "symmetry": "B3", "area_percent_of_strongest": 1, "kinetic_energy_and_motion": "S 83%, In 16%; stretches In–S"}], "optical_modes_by_where_symmetry_allows_them": {"Raman": "29A", "Raman and infrared": "28B1 + 30B2 + 30B3"}, "mean_electronic_permittivity": 6.97}, "ground_state": {"method": "r²SCAN", "program": "dft", "energy_above_hull_meV_per_atom": 0, "magnetic_order": "none"}, "notes_on_the_results": {"notes": ["Its lines under 50 cm⁻¹ aren't counted among the strongest, in the shares or in the efficiencies. They lie close to the laser's own line, and their areas go nearly as the inverse square of an unsure frequency. As calculated, and in percent of the strongest line above 50 cm⁻¹, those areas are 105 at 29, 28 at 42, under 1 at 44 and under 1 at 49 cm⁻¹.", "The line at 291 cm⁻¹ is 71% as strong as the strongest, so the calculation's error could make them change places.", "In the vibration at 349 cm⁻¹, with the largest move of an atom taken as 0.1 Å, the first-order changes of length include 0.00 to +0.10 Å for In–S (2.45 to 2.69 Å long, and changing most at 2.45) and −0.09 to +0.01 Å for La–S (2.88 to 3.22 Å long, and changing most at 2.90).", "For the three strongest lines above 50 cm⁻¹, the sites with at least 15% of the kinetic energy are: S3 (73%) and S2 (23%) in the A line at 349 cm⁻¹; S1 (73%) in the A line at 291 cm⁻¹; S3 (47%) in the A line at 190 cm⁻¹. An element's sites are numbered in the structure's order.", "With a least direct gap of only 1.40 eV in r²SCAN, the Raman strengths are rough, and in our test a gap of 1.2 eV gave ZnO the wrong strongest line. They grow fast as a gap narrows, so any error in the gap shows in them, and a laser of 2.33 eV that is near the real gap, or above it, gives other strengths, by resonance."]}, "run_times": {"this_property": ["r²SCAN DFPT Γ-point phonons, permittivity and Born charges with their ground state (40 atoms, 28 k-points, further k-points of its own for the field's response): 12 min on 16 vCPUs (AMD EPYC).", "r²SCAN DFPT Raman tensors and χ⁽²⁾ with their ground state (40 atoms, 24 k-points, 48-point k-mesh for the density and further k-points of its own for the field's response): 32 min on 16 vCPUs (Intel Xeon).", "Together these used 12 vCPU-hours."]}}